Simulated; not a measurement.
{"formula": "V3Pd2", "space_group": "I4/mmm", "property": "optical response and colour of a metal", "method": {"name": "r²SCAN", "program": "dft", "known_error": "In our tests on 21 metals, its reflectance near 633 nm missed the measured one by 4 percentage points in the median, but by 19 to 28 in copper, TiN and AuAl₂, and in an earlier test by 38 in VN."}, "notes": ["The spectrum is that of independent particles, without local fields or spin–orbit coupling. The free electrons' damping isn't calculated, but taken as 0.1 eV. The transitions between bands are smeared by 0.1 eV, and their lifetimes, which would smooth peaks and dips, are left out.", "A reflectance is a flat surface's at normal incidence, and the colour is that of its mirror reflection in daylight. They and ε are means over polarisations. The film is free-standing and has that mean ε, and the sunlight is AM1.5G. The sphere is far smaller than the wavelength, and a value for a range is a mean over photon energy.", "These are the figures of the magnetic order that is given, and can change much with that order. The plasma energy and colour can be far off if the moments are false.", "The lowest plasmon is taken as the first energy at which ε₁ rises through zero with an ε₂ under 2, or under 5 if that zero is sharp. The strongest peak of energy loss can lie far higher. Over 8 eV ε₁ often grazes zero, so the plasmon can be many eV wide, and another zero could have counted. Its energy hasn't been tested against measurement.", "The remaining notes are on the crystal's structure and ground state.", "r²SCAN can give a metal moments that are too large, or that the real one lacks, and can choose the wrong order."], "values": {"unscreened_plasma_energy_of_free_electrons_eV": 3.42, "polarisation_of_plasmon_and_onset": "across c", "lowest_plasmon_eV": 11.04, "interband_onset_eV": null, "reflectance_percent": {"450 nm": 59, "550 nm": 64, "633 nm": 62, "650 nm": 62}, "permittivity_at_633_nm": {"ε1": -0.63, "ε2": 32}, "interband_ε2": {"0.5 eV": 108, "0.75 eV": 70, "1 eV": 45, "1.25 eV": 41, "1.5 eV": 40, "2 eV": 32, "3 eV": 19, "5 eV": 9.6}, "plasmonic_quality_−ε1/ε2_at_633_nm": 0.02, "colour_CIELAB": {"L*": 84, "a*": -4, "b*": 4, "C*": 5}, "sunlight_absorbed_by_an_opaque_piece_percent": 35, "daylight_through_a_10_nm_film_percent": 13, "width_of_hyperbolic_range_eV": null, "absorption_of_a_small_sphere_in_water_um2_per_um3": {"400 to 700 nm": 11, "700 to 1350 nm": 3.4}, "mean_interband_ε2_from_800_to_2500_nm": 56}, "structure": {"cell": {"a": 2.995, "c": 15.686}, "sites": [["V", "2a", 0, 0, 0], ["V", "4e", 0, 0, 0.4084], ["Pd", "4e", 0, 0, 0.1895]], "relaxed_in": "r²SCAN", "starting_structure": "a calculated one from the Open Quantum Materials Database"}, "ground_state": {"method": "r²SCAN", "program": "dft", "energy_above_hull_meV_per_atom": 0, "magnetic_order": "antiferromagnetic"}, "notes_on_the_results": {"notes": ["The free electrons' plasma energy is 3.42 eV (3.9 across c and 2.1 along c). The plasmon is given for light polarised across c, where the crystal conducts best. With the transitions between bands, the lowest plasmon lies at 11.04 eV, where that polarisation's ε₁ rises through zero and ε₂, with the free electrons' part, is 1.2.", "For light polarised across c, the ε₂ of the transitions between bands is already over 1 at 0.3 eV, the lowest energy that is looked at, so no onset is given. A clear window, in which it stays under 1 just above the plasmon, is looked for only where the plasmon lies under 5 eV.", "At 633 nm, by axis, ε is −4.7 + 29i across c and 7.5 + 37i along c. Depending on the polarisation, it reflects 63% across c and 60% along c, a contrast of 3 points.", "The absorption of a small sphere of it in water has no strong, clear peak between 0.5 and 5 eV, but rises to 49 μm² per μm³ by 5 eV. The sphere's plasmon needs ε₁ near −3.5 and a small ε₂.", "From 0.33 eV to 2.19 eV, ε₁ is negative for one polarisation and positive for another. But to count as hyperbolic it has to be larger in size than ε₂ in both, and no such range is 0.05 eV wide. Within that stretch it comes nearest at 1.04 eV, where ε is −20 + 51i across c and 22 + 31i along c.", "The order of its spins splits polarisations that the structure makes alike, so its contrast between polarisations and any hyperbolic range may owe something to that order, and aren't given as values."]}, "run_times": {"this_property": ["r²SCAN single point with independent-particle optics (10 atoms, 800 k-points, 94 empty bands, spin-polarised): 34 min on 16 vCPUs (AMD EPYC)."]}}